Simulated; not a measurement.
{"property": "binding energies and charge levels of a defect pair", "host": "crystalline InGaZnO₄, with Ga and Zn ordered in rows", "formula": "InGaZnO4", "space_group": "P2/m", "defect": "Li on a site of Zn next to a vacancy of In", "symbol": "Li_Zn–v_In", "method": "The defects' values and the gaps are calculated by DFT, and not measured. The main ones are the hybrid HSE06's, with PBE0's and r²SCAN's beside them where those were obtained. The program is the DFT code, a plane-wave PAW code, at 420 eV, with one mean-value k-point in each supercell. In every functional the cell is held at r²SCAN's lattice, and the host's sites and the distances between them are r²SCAN's. At each charge r²SCAN relaxed many starts in the small cell (sites, bonds made or broken, spins and random moves), and the best of those in the main cell. HSE06 then relaxed the best few at the charges that might be stable, with further starts where a carrier might settle on one atom. PBE0, whose gap is wider, relaxed HSE06's lowest states again. Charged cells have Kumagai and Oba's correction (Phys. Rev. B 89, 195205), by our own code, with the static permittivity. Band edges are the perfect crystal's in the same functional, a hybrid's from a coarse mesh plus r²SCAN's change to a fine one, and they aren't shifted to the measured gap. As a check of the size, r²SCAN's lowest structures were relaxed again in the large cell. There is no spin–orbit coupling, dispersion term or vibrational energy. Each run's spin is collinear and fixed. Open shells with no net spin were tried only on dangling bonds in a covalent crystal, or where some moments had turned over by themselves. Holes on separate anions were mostly tried only with parallel spins, so their net spin is undecided.", "known_error": "Against 60 measured levels of pairs, most of them in Si and none a deep one in an oxide, this method's HSE06 missed by 0.09 eV on average and by at most 0.42, so close levels or spins may be in the wrong order, and 14 of the 60 came out metastable or at or beyond a band's edge. Against 18 measured binding energies HSE06 missed by 0.21 eV on average and by at most 0.74, nearly always binding too strongly. Other functionals' values weren't checked against measurements. Levels in wide-gap oxides and nitrides are probably less sure, since they move with the share of exact exchange. The large cell moved about 95% of r²SCAN's levels and bindings by 0.09 eV or less, though it tends to move a layered host's further. Searching 61 defects again, with three times the random moves, found a lower state in HSE06 for 5 of them, by 0.2 to 0.5 eV, and at 7 of 183 stable charges.", "definitions": "The two parts are nearest neighbours of their kinds of site, and an interstitial lies beside its partner or on an atom beside it. A binding energy is the separate parts' energy less the pair's, so it's positive where they attract. At a fixed charge the parts share it in the cheapest way that their counted states allow, which may leave a hole (h⁺) or an electron (e⁻) to the crystal. At a given Fermi level each has its own stable charge, and electrons come and go at that level. A neutral defect is the lowest of its neutral state and its charged ones with their carriers given to the crystal, at the band's edge or self-trapped. Each charge has the lowest sites, shape and spin that were found for it, so a level may join states on unlike sites. Levels are thermodynamic. Stable charges, structures and unlabelled values are HSE06's. A level at or just beyond an edge is of a localised state, and may lie inside the real gap, above all where HSE06's is too narrow. Another functional's values are for the same charges, from its own valence band, and may lie outside its own gap. They're left out where no such state was obtained in it, or its lowest isn't counted. A state isn't counted if a carrier has over 30% of its weight spread on the far half of the atoms, so shallow, hydrogen-like levels are missing, and such a donor or acceptor shows as charged across the gap. Nor is one in which the host breaks down at an extreme charge, by joining its anions with more holes than the parts bring or by further atoms leaving their sites, though most that have a milder charge's shape do count, as do most pairs with v_O at +2. Such states weren't searched in full. A state's energy is its cell's less the perfect cell's, with its electrons exchanged at the valence band's top and no reservoir for its atoms. Its nearest atoms are in Å from its middle. An atom's moment is the spin in its share of the cell, which can be a neighbour's dangling bond's. A small v is a vacancy.", "notes_with_values_in_HSE06_unless_they_name_another_method": ["Some of these results are doubtful; see the notes after them."], "band_gap_eV": {"HSE06": 2.98, "PBE0": 3.68, "r2SCAN": 1.78}, "binding_energies": {"at_fixed_charge": [{"reaction": "Li_Zn(+1) + v_In(0) → Li_Zn–v_In(+1)", "doubt": "Undecided, since in HSE06 it would move by +0.4 eV with the rearranged states that aren't counted.", "binding_eV": {"HSE06": 1.09}}, {"reaction": "Li_Zn(0) + v_In(0) → Li_Zn–v_In(0)", "binding_eV": {"HSE06": 0.92, "PBE0": 0.92, "r2SCAN": 0.64}}, {"reaction": "Li_Zn(-1) + v_In(0) → Li_Zn–v_In(-1)", "binding_eV": {"HSE06": 0.52, "PBE0": 0.53, "r2SCAN": 0.5, "r2SCAN_in_the_large_cell": 0.4}}, {"reaction": "Li_Zn(-1) + v_In(-2) → Li_Zn–v_In(-3)", "binding_eV": {"HSE06": -0.18, "PBE0": -0.17, "r2SCAN": -0.37, "r2SCAN_in_the_large_cell": -0.35}}, {"reaction": "Li_Zn(-1) + v_In(-3) → Li_Zn–v_In(-4)", "binding_eV": {"HSE06": -1.05, "PBE0": -1.05, "r2SCAN": -1.05, "r2SCAN_in_the_large_cell": -0.95}}], "by_fermi_level_in_HSE06": [{"fermi_level": "the valence band's top", "reaction": "Li_Zn(+1) + v_In(0) → Li_Zn–v_In(+1)", "doubt": "Undecided, since in HSE06 it would move by +0.6 eV with the rearranged states that aren't counted.", "binding_eV": {"HSE06": 1.09}}, {"fermi_level": "mid-gap", "reaction": "Li_Zn(-1) + v_In(-3) → Li_Zn–v_In(-1) + 3 e⁻", "binding_eV": {"HSE06": 0.26}}, {"fermi_level": "the conduction band's bottom", "reaction": "Li_Zn(-1) + v_In(-3) → Li_Zn–v_In(-4)", "binding_eV": {"HSE06": -1.05}}], "between_neutral_defects_in_HSE06": {"binding_eV": {"HSE06": 0.92}, "with_their_carriers_in_the_crystal": []}, "further_apart_in_r2SCAN": {"charge": -4, "about": "Some pairings beyond nearest neighbours, on the nearest pair's kinds of site, each relaxed once at its spin, with no search. A negative energy means that it's bound more strongly.", "pairings": [{"sites_apart_Å": 4.85, "energy_above_the_nearest_pair_eV": {"r2SCAN": -0.32}}, {"sites_apart_Å": 4.86, "energy_above_the_nearest_pair_eV": {"r2SCAN": -0.36}}]}}, "stable_charges_in_HSE06": [1, 0, -1, -3, -4], "charge_transition_levels": [{"transition": "(+1/0)", "above_valence_band_eV": {"HSE06": 0.36}, "below_conduction_band_in_HSE06_eV": 2.63}, {"transition": "(0/-1)", "above_valence_band_eV": {"HSE06": 0.99, "PBE0": 1.38, "r2SCAN": 0.23, "r2SCAN_in_the_large_cell": 0.27}, "below_conduction_band_in_HSE06_eV": 1.99}, {"transition": "(-1/-3)", "above_valence_band_eV": {"HSE06": 1.73, "PBE0": 2.11, "r2SCAN": 0.69, "r2SCAN_in_the_large_cell": 0.63}, "below_conduction_band_in_HSE06_eV": 1.25}, {"transition": "(-3/-4)", "above_valence_band_eV": {"HSE06": 2.32, "PBE0": 2.71, "r2SCAN": 1.38, "r2SCAN_in_the_large_cell": 1.32}, "below_conduction_band_in_HSE06_eV": 0.66}], "levels_of_metastable_charges_between": [{"transition": "(-1/-2)", "above_valence_band_eV": {"HSE06": 2.03, "r2SCAN": 0.75}, "below_conduction_band_in_HSE06_eV": 0.95}, {"transition": "(-2/-3)", "above_valence_band_eV": {"HSE06": 1.43, "r2SCAN": 0.63}, "below_conduction_band_in_HSE06_eV": 1.55}], "parts_alone": {"Li_Zn": {"stable_charges_in_HSE06": [1, 0, -1], "charge_transition_levels": [{"transition": "(+1/0)", "above_valence_band_eV": {"HSE06": 0.19, "PBE0": 0.57}, "below_conduction_band_in_HSE06_eV": 2.79}, {"transition": "(0/-1)", "above_valence_band_eV": {"HSE06": 0.6, "PBE0": 0.98, "r2SCAN": 0.1}, "below_conduction_band_in_HSE06_eV": 2.39}]}, "v_In": {"stable_charges_in_HSE06": [0, -2, -3], "charge_transition_levels": [{"transition": "(0/-2)", "above_valence_band_eV": {"HSE06": 1.38, "PBE0": 1.76, "r2SCAN": 0.25, "r2SCAN_in_the_large_cell": 0.26}, "below_conduction_band_in_HSE06_eV": 1.6}, {"transition": "(-2/-3)", "above_valence_band_eV": {"HSE06": 1.45, "PBE0": 1.84, "r2SCAN": 0.7, "r2SCAN_in_the_large_cell": 0.71}, "below_conduction_band_in_HSE06_eV": 1.53}], "levels_of_metastable_charges_between": [{"transition": "(0/-1)", "above_valence_band_eV": {"HSE06": 1.49, "PBE0": 1.86, "r2SCAN": 0.08, "r2SCAN_in_the_large_cell": 0.11}, "below_conduction_band_in_HSE06_eV": 1.49}, {"transition": "(-1/-2)", "above_valence_band_eV": {"HSE06": 1.27, "PBE0": 1.66, "r2SCAN": 0.43, "r2SCAN_in_the_large_cell": 0.41}, "below_conduction_band_in_HSE06_eV": 1.71}]}}, "states": [{"method": "HSE06", "charge": 1, "stable_for_fermi_levels_eV": [0.0, 0.36], "net_spin_μB": 3, "structure": "One O lies between the sites, with 1 O at 1.30 Å and 1 In at 2.26 Å. One Li lies 0.34 Å from a 5-fold site of Zn, with 4 O at 1.87 to 2.12 Å. A 4-fold site of O is empty, 1.89 Å from the O and 2.32 Å from the Li. A 6-fold site of In is empty, 1.65 Å from the O and 3.89 Å from the Li. The two empty sites are 2.15 Å apart. Those two atoms are 4.05 Å apart. Of the host's other atoms, these have drawn together: In–O from 3.38 to 2.25 Å. Its largest moments, in μB, are 0.92 on O, 0.83 on O, 0.55 on O and 0.40 on O.", "energy_eV": {"HSE06": 8724.736}, "of_which_Kumagai_Oba_correction_eV": -0.14, "nearest_atoms": ["O -0.30 0.54 -1.52", "Li 0.70 0.19 2.39", "O -1.29 1.06 -2.17", "O 2.31 -0.77 2.46", "O 0.77 1.97 1.76", "O 0.67 0.23 4.34", "O -1.11 -0.89 2.15", "In 0.78 2.22 -0.47", "O -2.81 -1.87 -2.07", "In 2.39 -0.92 -1.08", "O -1.05 -2.92 0.24", "O -2.84 0.20 0.26", "O 0.87 -1.89 -2.12", "O 2.21 1.10 -1.70", "Ga -1.04 1.04 -4.25", "Ga 2.31 -0.79 4.56", "In -2.77 2.04 -0.78"]}, {"method": "HSE06", "charge": 0, "stable_for_fermi_levels_eV": [0.36, 0.99], "net_spin_μB": 2, "structure": "One O lies between the sites, with 1 O at 1.30 Å and 1 In at 2.26 Å. One Li lies 0.34 Å from a 5-fold site of Zn, with 4 O at 1.92 to 1.98 Å. A 4-fold site of O is empty, 1.90 Å from the O and 2.33 Å from the Li. A 6-fold site of In is empty, 1.66 Å from the O and 3.85 Å from the Li. The two empty sites are 2.15 Å apart. Those two atoms are 4.06 Å apart. Of the host's other atoms, these have drawn together: In–O from 3.38 to 2.24 Å. Its largest moments, in μB, are 0.92 on O, 0.56 on O and 0.40 on O.", "energy_eV": {"HSE06": 8725.093}, "of_which_Kumagai_Oba_correction_eV": 0, "nearest_atoms": ["O -0.28 0.55 -1.53", "Li 0.64 0.14 2.40", "O -1.27 1.09 -2.18", "O 2.34 -0.75 2.46", "O 0.79 1.98 1.78", "O -1.05 -0.85 2.33", "O 0.73 0.26 4.37", "In 0.79 2.22 -0.45", "In 2.41 -0.91 -1.07", "O -2.80 -1.86 -2.08", "O -1.03 -2.93 0.23", "O -2.84 0.22 0.25", "O 0.89 -1.88 -2.12", "O 2.22 1.11 -1.69", "Ga -1.02 1.05 -4.25", "Ga 2.34 -0.77 4.56", "Zn -0.97 -0.81 4.61", "In -2.76 2.05 -0.77"], "next_state_found": {"method": "HSE06", "higher_by_eV": {"HSE06": 0.16}, "net_spin_μB": 2, "structure": "One O lies between the sites, with 1 O at 1.30 Å and 1 In at 2.26 Å. One Li lies 0.35 Å from a 5-fold site of Zn, with 4 O at 1.92 to 1.98 Å. A 4-fold site of O is empty, 1.91 Å from the O and 2.33 Å from the Li. A 6-fold site of In is empty, 1.67 Å from the O and 3.86 Å from the Li. The two empty sites are 2.15 Å apart. Those two atoms are 4.08 Å apart. Of the host's other atoms, these have drawn together: In–O from 3.38 to 2.24 Å. Its largest moments, in μB, are 0.92 on O, 0.55 on O and 0.41 on O."}}, {"method": "HSE06", "charge": -1, "stable_for_fermi_levels_eV": [0.99, 1.73], "net_spin_μB": 1, "structure": "One O lies between the sites, with 1 O at 1.30 Å and 1 In at 2.26 Å. One Li lies 0.35 Å from a 5-fold site of Zn, with 4 O at 1.93 to 1.98 Å. A 4-fold site of O is empty, 1.90 Å from the O and 2.33 Å from the Li. A 6-fold site of In is empty, 1.66 Å from the O and 3.85 Å from the Li. The two empty sites are 2.15 Å apart. Those two atoms are 4.06 Å apart. Of the host's other atoms, these have drawn together: In–O from 3.38 to 2.24 Å. Its largest moments, in μB, are 0.55 on O and 0.41 on O.", "energy_eV": {"HSE06": 8726.082}, "of_which_Kumagai_Oba_correction_eV": 0.375, "nearest_atoms": ["O -0.28 0.55 -1.53", "Li 0.64 0.14 2.40", "O -1.27 1.08 -2.18", "O 2.35 -0.75 2.46", "O 0.80 1.98 1.77", "O -1.05 -0.85 2.34", "O 0.74 0.26 4.37", "In 0.79 2.22 -0.45", "In 2.41 -0.90 -1.07", "O -2.84 -1.88 -2.03", "O -1.01 -2.98 0.27", "O 0.91 -1.88 -2.13", "O -2.88 0.25 0.29", "O 2.23 1.11 -1.69", "Ga -1.03 1.04 -4.25", "Ga 2.35 -0.77 4.56", "Zn -0.98 -0.81 4.62", "In -2.76 2.04 -0.77"], "next_state_found": {"method": "HSE06", "higher_by_eV": {"HSE06": 0.23}, "net_spin_μB": 1, "structure": "One O lies between the sites, with 1 O at 1.30 Å and 1 In at 2.19 Å. One Li lies 0.33 Å from a 5-fold site of Zn, with 4 O at 1.93 to 1.98 Å. A 6-fold site of In is empty, 1.53 Å from the O and 3.81 Å from the Li. A 4-fold site of O is empty, 1.75 Å from the O and 2.31 Å from the Li. The two empty sites are 2.17 Å apart. Those two atoms are 3.84 Å apart. Of the host's other atoms, these have drawn together: In–O from 3.38 to 2.25 Å. Of the host's other atoms, these have drawn apart: In–O from 2.17 to 2.85 Å. Its largest moments, in μB, are 0.52 on O and 0.42 on O."}}, {"method": "HSE06", "charge": -2, "stable_for_fermi_levels_eV": null, "net_spin_μB": 2, "structure": "One Li lies on a 5-fold site of Zn, with 5 O at 1.98 to 2.22 Å. A 6-fold site of In is empty, 3.71 Å from the Li. Its largest moments, in μB, are 0.96 on O and 0.93 on O.", "energy_eV": {"HSE06": 8728.111}, "of_which_Kumagai_Oba_correction_eV": 1.044}, {"method": "HSE06", "charge": -3, "stable_for_fermi_levels_eV": [1.73, 2.32], "net_spin_μB": 1, "structure": "One Li lies on a 5-fold site of Zn, with 5 O at 1.98 to 2.22 Å. A 6-fold site of In is empty, 3.71 Å from the Li. Its largest moments, in μB, are 0.96 on O.", "energy_eV": {"HSE06": 8729.543}, "of_which_Kumagai_Oba_correction_eV": 1.913, "nearest_atoms": ["Li 0.82 0.47 1.60", "O 0.92 2.43 1.85", "O 2.57 -0.42 1.85", "O 1.02 0.58 -0.38", "O -0.91 -0.52 1.73", "O 0.93 0.53 3.81", "O -0.77 1.64 -2.77", "O -2.68 -1.54 -2.70", "O 1.05 -1.50 -2.78", "O -0.84 -2.62 -0.39", "O -2.70 0.59 -0.38", "Zn -0.79 -0.46 3.95", "Ga 0.90 2.41 3.90", "Ga 2.54 -0.43 3.91"], "next_state_found": {"method": "HSE06", "higher_by_eV": {"HSE06": 0.18}, "net_spin_μB": 1, "structure": "One Li lies on a 5-fold site of Zn, with 5 O at 1.94 to 2.23 Å. A 6-fold site of In is empty, 3.67 Å from the Li. Its largest moments, in μB, are 0.94 on O."}}, {"method": "HSE06", "charge": -4, "stable_for_fermi_levels_eV": [2.32, 2.98], "net_spin_μB": 0, "structure": "One Li lies on a 5-fold site of Zn, with 4 O at 1.81 to 2.09 Å. A 6-fold site of In is empty, 3.55 Å from the Li.", "energy_eV": {"HSE06": 8731.865}, "of_which_Kumagai_Oba_correction_eV": 3.136, "nearest_atoms": ["Li 0.85 0.49 1.48", "O 1.06 0.60 -0.32", "O 0.89 2.44 1.99", "O 2.57 -0.45 2.00", "O -0.94 -0.53 1.86", "O -2.72 -1.55 -2.58", "O -0.82 1.67 -2.69", "O -0.88 -2.65 -0.28", "O 0.91 0.52 3.98", "O 1.05 -1.55 -2.71", "O -2.75 0.58 -0.26"], "next_state_found": {"method": "HSE06", "higher_by_eV": {"HSE06": 0.17}, "net_spin_μB": 0, "structure": "One Li lies on a 5-fold site of Zn, with 4 O at 1.82 to 2.09 Å. A 6-fold site of In is empty, 3.48 Å from the Li."}}], "search": {"charges_tried": [-6, -5, -4, -3, -2, -1, 0, 1, 2], "r2SCAN_relaxations_in_the_small_cell": 437, "r2SCAN_relaxations_in_the_main_cell": 49, "HSE06_relaxations": 32}, "host_crystal": {"lattice": "relaxed in r²SCAN", "primitive_cell_Å": ["6.6339 0.0247 0.0277", "-1.6478 2.8541 0.0000", "1.6985 0.9806 8.6079"], "atoms_Å": ["Ga 1.6543 2.8578 0.0470", "In 1.6927 2.8800 5.5759", "Ga 0.0327 1.9216 2.4968", "O 1.6350 2.8467 2.2002", "O 0.0520 1.9327 0.3436", "O 6.6606 1.9428 4.4664", "O 5.0066 0.9878 6.7130", "Zn 1.6929 0.9774 8.5639", "In 5.0097 2.8923 5.5897", "Zn 3.3403 1.9285 2.5878", "O 5.0529 2.9173 2.3209", "O 3.2680 1.8868 0.2505", "O 3.3670 1.9440 4.5695", "O 1.6662 0.9620 6.5822"], "static_permittivity_in_r2SCAN_xx_yy_zz": [9.2, 9.1, 17.2], "supercells": {"small": {"atoms": 84, "nearest_image_Å": 9.9}, "main": {"atoms": 168, "nearest_image_Å": 13.2, "matrix": [[-2, -3, 1], [0, 3, -1], [-1, -3, -1]], "k_point": [0.147, 0.187, -0.292]}, "large": {"atoms": 336, "nearest_image_Å": 17.3}}}, "notes_on_the_results": {"notes_with_values_in_HSE06_unless_they_name_another_method": ["Li_Zn–v_In(+1) is metastable: in r²SCAN the same atoms are 1.08 eV lower as another defect, which isn't counted and wasn't itself searched. There: One Li lies 0.31 Å from a 5-fold site of Zn, with 4 O at 1.93 to 1.99 Å. One O lies 0.54 Å from a 6-fold site of In, with 1 O at 1.23 Å. A 4-fold site of O is empty, 4.83 Å from the Li and 1.80 Å from the O. Those two atoms are 3.67 Å apart. Of the host's other atoms, these have drawn together: In–O from 3.38 to 2.26 Å. Its largest moments, in μB, are 1.04 on O, 0.73 on O and -0.37 on O. With opposed moments it may be a broken-symmetry stand-in, in which case the true spin state and the gaps to other spins may differ.", "Li_Zn–v_In(+1) is metastable: in HSE06 the same atoms are 0.79 eV lower as another defect, which isn't counted and wasn't itself searched. There: One O lies 0.62 Å from a 6-fold site of In, with 1 O at 1.20 Å. One Li lies 0.34 Å from a 5-fold site of Zn, with 4 O at 1.93 to 1.97 Å. A 4-fold site of O is empty, 1.59 Å from the O and 2.32 Å from the Li. Those two atoms are 3.42 Å apart. Of the host's other atoms, these have drawn together: In–O from 3.38 to 2.23 Å. Of the host's other atoms, these have drawn apart: Ga–O from 1.94 to 2.85 Å. Its largest moments, in μB, are 1.07 on O, 0.92 on O and 0.83 on O.", "Li_Zn–v_In(+1) has more of the host's atoms off their sites than at -4, so its further carriers may be held by the rearranged host as much as by the defect.", "Li_Zn–v_In(+1) wasn't searched in full, and its shape wasn't carried to further charges.", "Li_Zn–v_In(0) is metastable: in HSE06 the same atoms are 0.13 eV lower as another defect, which isn't counted and wasn't itself searched. There: One O lies 0.41 Å from a 6-fold site of In, with 1 O at 1.20 Å. One Li lies 0.34 Å from a 5-fold site of Zn, with 4 O at 1.92 to 1.97 Å. A 4-fold site of O is empty, 1.98 Å from the O and 2.32 Å from the Li. Those two atoms are 3.80 Å apart. Of the host's other atoms, these have drawn together: In–O from 3.38 to 2.24 Å. Of the host's other atoms, these have drawn apart: Ga–O from 1.94 to 2.62 Å. Its largest moments, in μB, are 1.11 on O and 0.74 on O.", "Li_Zn–v_In(0) has more of the host's atoms off their sites than at -4, so its further carriers may be held by the rearranged host as much as by the defect.", "Li_Zn–v_In(-1) has more of the host's atoms off their sites than at -4, so its further carriers may be held by the rearranged host as much as by the defect.", "Li_Zn–v_In(-4) has a charge correction of 3.1 eV, so its energy is less sure.", "In r²SCAN, at some Fermi levels, the atoms of Li_Zn–v_In are lower as another defect of charge +1, which isn't counted. There: One Li lies 0.31 Å from a 5-fold site of Zn, with 4 O at 1.93 to 1.99 Å. One O lies 0.54 Å from a 6-fold site of In, with 1 O at 1.23 Å. A 4-fold site of O is empty, 4.83 Å from the Li and 1.80 Å from the O. Those two atoms are 3.67 Å apart. Of the host's other atoms, these have drawn together: In–O from 3.38 to 2.26 Å. Its largest moments, in μB, are 1.04 on O, 0.73 on O and -0.37 on O. With opposed moments it may be a broken-symmetry stand-in, in which case the true spin state and the gaps to other spins may differ.", "Li_Zn–v_In(+2) has a state in which atoms of the host have joined or left their sites to take the further holes, which isn't counted. It would lie under the less positive charges for a Fermi level below 0.77 eV.", "v_In(0) has more of the host's atoms off their sites than at -3, so its further carriers may be held by the rearranged host as much as by the defect.", "v_In(+1) has a state in which atoms of the host have joined or left their sites to take the further holes, which isn't counted. It would lie under the less positive charges for a Fermi level below 0.60 eV."]}, "run_times": ["search of many r²SCAN relaxations, four at a time, in the small cell, 13 runs (83 to 84 atoms): 758 to 3,956 s each on 16 vCPUs (AMD EPYC).", "r²SCAN relaxation, in the main cell, 52 runs: 75 to 572 s each on 8 vCPUs (AMD EPYC).", "HSE06 band edges, in the primitive cell (14 atoms): 20 s on 32 vCPUs (AMD EPYC).", "r²SCAN band edges, in the primitive cell, 2 runs (14 atoms): 8 to 75 s each on 32 vCPUs (AMD EPYC).", "HSE06 relaxation, in the main cell, 33 runs: 7 to 37 s each on one H100.", "r²SCAN relaxation, in the large cell: 64 s on 32 vCPUs (AMD EPYC).", "r²SCAN relaxation, in the large cell, 4 runs: 7 to 14 s each on one H100.", "PBE0 relaxation, in the main cell, 5 runs: 7 to 13 s each on one H100.", "PBE0 band edges, in the primitive cell (14 atoms): 19 s on 32 vCPUs (AMD EPYC)."]}